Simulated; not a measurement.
{"formula": "FeNiZn2", "space_group": "P4/mmm", "property": "Bader charges", "method": {"name": "r²SCAN, with Bader's analysis of the density", "program": "our DFT code", "known_error": "In our tests on over 100 crystals, our DFT code's and VASP's mean charges of an element differed by 0.01 e in the median, and by about 0.3 e at most, in perchlorates, where our DFT code's match a calculation with all the electrons."}, "notes": ["A Bader charge is not an oxidation state: in a salt it's usually smaller, and in an alloy it also counts how the atoms share the space.", "Our own script averages the atoms' charges, and gives any maximum of the density on a bond between two like atoms of a non-metal or metalloid to those atoms.", "Electrons between the atoms, as in an electride, count as an atom's unless the density has a maximum there.", "The remaining notes are on the crystal's structure and ground state.", "r²SCAN puts the magnetic metals Cr, Fe and Co too low in energy beside many of their compounds, so one that has been made can seem unstable, most of all where that element is among its competing phases.", "r²SCAN can give a metal moments that are too large, or that the real one lacks, and can choose the wrong order."], "caution": "The crystal's structure or ground state is in some doubt; see the notes after the results.", "structure": {"cell": {"a": 2.613, "c": 7.096}, "sites": [["Fe", "1a", 0, 0, 0], ["Ni", "1b", 0, 0, 0.5], ["Zn", "2h", 0.5, 0.5, 0.264]], "relaxed_in": "r²SCAN", "starting_structure": "a calculated one from the Alexandria database"}, "values": {"mean_charges_e": {"Fe": 0.12, "Ni": -0.24, "Zn": 0.06}, "mean_basin_volumes_Å3": {"Fe": 12.6, "Ni": 11.9, "Zn": 12.0}}, "ground_state": {"method": "r²SCAN", "program": "our DFT code", "energy_above_hull_meV_per_atom": 57, "magnetic_order": "ferromagnetic", "kind_of_order_is_decided_in_this_method": false}, "notes_on_the_results": {"notes": ["The remaining notes are on the crystal's structure and ground state.", "The magnetic order is undecided, since the lowest states are too close to rank with confidence."]}, "run_times": {"this_property": ["Our DFT code, r²SCAN single point with Bader charges (4 atoms, 4,332 k-points, spin-polarised): 69 s on 4 vCPUs (AMD EPYC)."]}}